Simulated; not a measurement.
{"formula": "W3Fe", "space_group": "Cmmm", "property": "plasma frequency and Fermi velocity", "method": {"name": "r²SCAN", "program": "The DFT code and BoltzTraP2 26.3.1", "known_error": "In our tests on 28 metals, its plasma frequencies missed the measured ones by 13% in the median and were mostly too high, most of all in the magnets Fe and FeSn, at 1.7 and 2.6 times the measured."}, "notes": ["BoltzTraP2 interpolated the bands from 2116 irreducible k-points. The sums over the Fermi surface are at 300 K, without spin–orbit coupling. The plasma frequency is Drude's, unscreened. All electrons are taken to have one mean free path λ, which isn't calculated. Correlations that make electrons heavier are left out.", "These are the figures of the magnetic order that is given, and can change much with that order.", "The remaining notes are on the crystal's structure and ground state.", "r²SCAN puts the magnetic metals Cr, Fe and Co too low in energy beside many of their compounds, so one that has been made can seem unstable, most of all where that element is among its competing phases.", "r²SCAN can give a metal moments that are too large, or that the real one lacks, and can choose the wrong order."], "structure": {"cell": {"a": 3.154, "b": 4.376, "c": 8.667}, "sites": [["W", "2a", 0, 0, 0], ["W", "4l", 0, 0.5, 0.2606], ["Fe", "2d", 0, 0, 0.5]], "relaxed_in": "r²SCAN", "starting_structure": "a calculated one from the Alexandria database"}, "values": {"plasma_frequency_eV": 5.56, "rms_fermi_velocity_1e5_m_per_s": 5.98, "resistivity_times_mean_free_path_1e-16_ohm_m2": 10.6, "lowest_plasma_frequency_eV": 3.24, "highest_plasma_frequency_eV": 6.6, "resistivity_times_mean_free_path_along_best_axis_1e-16_ohm_m2": 8.03, "resistivity_times_mean_free_path_along_worst_axis_1e-16_ohm_m2": 26.8}, "ground_state": {"method": "r²SCAN", "program": "dft", "energy_above_hull_meV_per_atom": 110, "magnetic_order": "antiferromagnetic"}, "notes_on_the_results": {"notes": ["The plasma frequency is 6.60 eV along b, 6.23 along a and 3.24 along c, with a root mean square of 5.56. On their own k-mesh, these sums have 0.50 states per eV and atom at the Fermi level.", "The resistivity times λ is 8.03 × 10⁻¹⁶ Ω m² along b, 8.19 along a and 26.8 along c, with a harmonic mean of 10.6."]}, "run_times": {"this_property": ["r²SCAN single point with band energies, 11 runs (8 atoms, 1,764 k-points, spin-polarised): from 20 s (bands at 162 k-points) to 66 s (bands at 394 k-points) on 16 vCPUs, summing to 6.5 min.", "BoltzTraP2, band interpolation and Boltzmann transport, 4 runs (8 atoms, 24 bands): from 28 s (162 irreducible k-points) to 74 s (2,116 irreducible k-points) on 4 vCPUs (AMD EPYC), summing to 3.0 min.", "Together these used 1.9 vCPU-hours."]}}